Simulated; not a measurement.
{"formula": "VO", "space_group": "Pmmn", "property": "the gap and the moments in HISS, a hybrid with two range separations", "method": {"name": "a middle-range hybrid, starting from the crystal as relaxed in r²SCAN+U (U = 1 eV on V)", "program": "dft", "run_in": "HISS", "in_general": "HISS has exact exchange only at middle range (Lucero et al., 2012). Spin–orbit coupling and zero-point motion are left out. Allowing for those, in our tests it usually beat HSE06 in main-group semiconductors above 1.5 eV (tetrahedral ones mostly within 0.3), copper and silver halides, and wide-gap ionic crystals, though there it stays too narrow. Narrower gaps were too wide, and transition-metal oxides' by up to 3 eV. The DFT code gives the levels and the moments, and our own scripts find the band edges among them.", "caveats": ["The authors of HISS fitted its three parameters partly to the band gaps of a small set of solids, and this crystal may have been among them.", "Real VO has many of both its V and its O sites empty. This is the ideal structure, with none empty."]}, "notes": ["The DFT code calculated the crystal as relaxed in r²SCAN+U, with no atom moved and in its magnetic order, in HISS, which has exact exchange only at middle range, on PBE: at most 36%, where two electrons are 0.8 Å apart, and none where they meet or are far apart."], "structure": {"origin_choice": 2, "cell": {"a": 3.149, "b": 4.299, "c": 2.958}, "sites": [["V", "2a", 0.25, 0.25, 0.2146], ["O", "2b", 0.25, 0.75, 0.2819]], "relaxed_in": "r²SCAN+U (U = 1 eV on V)", "starting_structure": "a calculated one from the Materials Project"}, "values": {"band_gap_by_HISS_in_eV": 4.54, "excess_of_the_least_direct_gap_over_the_band_gap_by_HISS_in_eV": 0.44}, "notes_on_the_results": {"notes": ["Band gap (HISS): 4.54 eV, indirect. The least direct gap is 4.98 eV. That is in the zone of the magnetic cell, which is twice as large as the crystal's primitive cell and folds its bands. r²SCAN+U's own gap is 2.28 eV, and its least direct gap is 2.69 eV.", "Moments in HISS: V 2.24 (2.17 before) μB, with a net moment of 0.00 μB per formula unit."]}, "run_times": {"this_calculation": ["HISS single point with band energies (8 atoms, 108 k-points, bands at 13 k-points, spin-polarised): 2.9 min on 16 vCPUs (AMD EPYC)."]}}